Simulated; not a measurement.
{"formula": "Mg2RhH5", "space_group": "P4/nmm", "property": "electric field gradients and quadrupole couplings", "method": {"name": "r²SCAN", "program": "dft", "known_error": "In our tests on 74 crystals, 83 quadrupole couplings of various elements lay typically 10% from the measured ones, and within 25% four times in five, though small ones can be far off."}, "notes": ["The gradients are for atoms at rest. Vzz is the tensor's principal value of largest size. A coupling is the size of eQVzz/h, for the isotope's tabulated quadrupole moment Q (Stone, IAEA, INDC(NDS)-0833, 2021). A site's number counts its element's sites in the structure's order.", "Our tests had no ²H."], "caution": "The crystal's structure or ground state is in some doubt; see the notes after the results.", "values": {"sites": {"Mg1": {"Vzz_1e21_V_per_m2": 0.54, "asymmetry": 0.0, "Vzz_axis": "along c", "isotope": "25Mg", "quadrupole_coupling_size_MHz": 2.6, "highest_NQR_line_MHz": 0.779}, "Mg2": {"Vzz_1e21_V_per_m2": 0.24, "asymmetry": 0.0, "Vzz_axis": "along c", "isotope": "25Mg", "quadrupole_coupling_size_MHz": 1.15, "highest_NQR_line_MHz": 0.344}, "Rh": {"Vzz_1e21_V_per_m2": -5.85, "asymmetry": 0.0}, "H1": {"Vzz_1e21_V_per_m2": 0.7, "asymmetry": 0.0, "isotope": "2H", "quadrupole_coupling_size_MHz": 0.048, "highest_NQR_line_MHz": 0.036}, "H2": {"Vzz_1e21_V_per_m2": 1.01, "asymmetry": 0.11, "isotope": "2H", "quadrupole_coupling_size_MHz": 0.07, "highest_NQR_line_MHz": 0.055}}}, "structure": {"origin_choice": 2, "cell": {"a": 4.571, "c": 6.825}, "sites": [["Mg", "2a", 0.75, 0.25, 0], ["Mg", "2b", 0.75, 0.25, 0.5], ["Rh", "2c", 0.25, 0.25, 0.2447], ["H", "2c", 0.25, 0.25, 0.9973], ["H", "8j", 0.0019, 0.0019, 0.7284]], "relaxed_in": "r²SCAN", "starting_structure": "a guess, made by putting other elements into another crystal's structure, and relaxing or resizing it with learned potentials"}, "ground_state": {"method": "r²SCAN", "program": "dft", "energy_above_hull_meV_per_atom": 0, "magnetic_order": "none"}, "notes_on_the_results": {"notes": ["The remaining notes are on the crystal's structure and ground state.", "Learned potentials relaxed some other structures of this formula and put them higher, and DFT didn't calculate them, so one may still be lower.", "At its size, the gap in r²SCAN is typically 20 to 40% too narrow, by our tests, and can be under half the real one."]}, "run_times": {"this_property": ["r²SCAN single point with electric field gradients (16 atoms, 256 k-points): 6 s on 4 vCPUs (Intel Xeon)."]}}